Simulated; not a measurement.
{"formula": "Bi14MoO24", "space_group": "I4/m", "property": "spin–orbit splittings at the band edges", "method": {"name": "r²SCAN with spin–orbit coupling", "program": "dft", "known_error": "In our tests on 11 semiconductors with no atom heavier than tellurium, r²SCAN's split-off energies were typically 5% under the measured ones (in Carrier and Wei, arXiv:cond-mat/0403409), while its gaps are usually too narrow, and its spin splittings have had only one test against measurement (Sakano et al., arXiv:1205.3005)."}, "notes": ["The bands, and so the gap, were made self-consistent with spin–orbit coupling, with no atom moved.", "The crystal has an inversion, which with time reversal keeps every level twofold, so no band's spins are split.", "Coordinates of k are in the reciprocal axes of the conventional cell."], "caution": "The crystal's structure or ground state is in some doubt; see the notes after the results.", "values": {"r²SCAN_gap_without_the_coupling_eV": 0.27, "r²SCAN_gap_with_the_coupling_eV": 0.28, "valence_top_at": "near k = (0, 0, 0.5)", "conduction_bottom_at": "Γ", "valence_spin_splitting_meV": 0, "valence_spin_splitting_coefficient_α_eV_Å": 0, "conduction_spin_splitting_meV": 0, "conduction_spin_splitting_coefficient_α_eV_Å": 0}, "structure": {"cell": {"a": 8.642, "c": 17.093}, "sites": [["Bi", "4e", 0, 0, 0.3444], ["Bi", "8h", 0.2033, 0.4394, 0], ["Bi", "16i", 0.1094, 0.7046, 0.1678], ["Mo", "2a", 0, 0, 0], ["O", "8g", 0, 0.5, 0.1209], ["O", "8h", 0.0491, 0.2067, 0], ["O", "16i", 0.0809, 0.2541, 0.2538], ["O", "16i", 0.1381, 0.177, 0.418]], "relaxed_in": "r²SCAN", "starting_structure": "a calculated one from the Materials Project"}, "ground_state": {"method": "r²SCAN", "program": "dft", "energy_above_hull_meV_per_atom": 110, "magnetic_order": "none"}, "notes_on_the_results": {"notes": ["Without the coupling, neither edge is a threefold level that lies clear of the other bands, so no split-off energy is given.", "The remaining notes are on the crystal's structure and ground state.", "The crystal lies 110 meV per atom above another structure of this formula, one from the Materials Project in space group P1.", "The ground state's band edges weren't searched for again with spin–orbit coupling, so its gap with that may be too wide.", "In r²SCAN, a gap as narrow as this crystal's is often half the real one, or less."]}, "run_times": {"this_property": ["r²SCAN+SOC single point with band energies (39 atoms, 32 k-points, with a search for the band edges over many further k-points): 45 s on 16 vCPUs (AMD EPYC)."]}}